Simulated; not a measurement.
{"title": "A matched pair for the selective deposition of Mo: MoCl₅, with EtOH as the inhibitor, on oxidised TiN and on SiO₂", "precursor": "MoCl₅ [molybdenum pentachloride]", "inhibitor": "EtOH [ethanol]", "co-reactant": "H₂ [hydrogen]", "series": ["Selective deposition: MoCl₅ [molybdenum pentachloride], after EtOH [ethanol], on two surfaces. The first is each member in turn, and the second is amorphous SiO₂ with 4.1 OH per nm²", "Selective deposition: MoCl₅ [molybdenum pentachloride], after each inhibitor, on two surfaces. The first is TiN(111), with a full layer of O in the places of the next N, and H on one O in three, and the second is amorphous SiO₂ with 4.1 OH per nm²"], "method": "Plane-wave PAW DFT, on periodic slabs. Learned potentials quenched any glass and proposed the poses and paths, and r²SCAN+rVV10 refined the lowest, so it gives the structures, bond lengths and charges. The other functionals' energies are single points on those structures, with hybrids only where the slab has a gap. A lower pose or path may exist, and only a few sorts of first reaction were searched. On a layer those were up to three sorts at what is left of the surface, and one attack on the inhibitor.", "known_errors": "Such calculations failed our test of whether they predict a measured selectivity. A kinetic rule, which we fixed beforehand, turned their energies into a call of growth on one surface, on the other, or with no selectivity. It was right for 22 of 50 published cases (44%), where always saying “no selectivity” is right for 25. Of the 25 selective cases it got 6 and had 3 backwards, and it called 9 of the other 25 selective. Where all the functionals agreed it was right for 19 of 38. On 24 further cases it got 11, as does that same guess. This tests the slabs, the energies and that rule together, and says nothing of any one energy's accuracy. The simpler comparisons of rates that are given here weren't tested themselves, and neither they nor the methods' agreement should be read as a forecast of whether or where a film grows. Each surface is one small, ideal patch, which is taken to stay as it is. A rate is that of the most reactive site that was found, however scarce, so a face with few such sites can seem as reactive as one with many. Steps, grain boundaries, dirt, later reactions, the precursor's decomposition in the gas and the growth of nuclei are left out, so a ratio of first steps' rates isn't a film's selectivity. This method's transition states missed our check against measurements: r²SCAN+rVV10 put 18 of 19, mostly of small molecules on silicon and metals, lower against the gas than experiments do, and was off by 0.38 eV on average (76% of their mean size, or 3.7 decades in a rate at 250 °C), and rev-vdW-DF2 by 0.30 eV (59%). A second check judged r²SCAN+rVV10's mean errors by pass marks that we fixed beforehand. Its measurements are mostly of small molecules, and its desorptions mostly of weakly bound ones, near 200 K. The 55 free-energy barriers to desorption from metals were 22% off, mostly too high, which passes, but is no better than guessing one value for all (rev-vdW-DF2 was 30% off, mostly too low, and misses). Without Au and Ag r²SCAN+rVV10's error is 32%, which would miss. The 31 on bare oxides and graphite were 18% off, which passes (rev-vdW-DF2 was 29% off, and misses). The 20 prefactors of desorption were 1.5 decades off, mostly too high, which only just passes, but is no better than guessing one value for all. The 16 free-energy barriers to a first reaction on metals were 26% off, mostly too low, which misses (rev-vdW-DF2 was 26% off, mostly too low, and misses). The 14 free-energy barriers to a layer's decomposition on metals were 51% off, mostly too high, which misses, and is no better than guessing one value for all (rev-vdW-DF2 was 50% off, and misses). The worst was four times too high, in a perfect layer that left its fragments no free site, and 3 more layers gave no value. The 10 chances that a precursor reacts at a collision were 4.2 decades off, too high in 8, which misses, and is no better than guessing one value for all (rev-vdW-DF2 was 4.0 decades off, too high in 8, and misses). About half of those references are our estimates from the dose that saturates a face, whereas the calculation is for its best site. The 12 chances that H₂ or CH₄ reacts at a collision with a metal were 1.6 decades off, too high in 12, which passes (rev-vdW-DF2 was 1.0 decades off, too high in 10, and passes). The 43 full layers' densities were 27% off, which misses. On metals the outcome was right for 42 of 43 molecules that react on heating, and 18 of 27 that leave whole, which misses. Another 5 of its slowest cases hadn't ended. No rate was checked for a precursor of Mo, Ru or Hf, on a native oxide, or for any precursor on a layer. Our oxidised TiN ends in a closed, ordered layer, in which each O is bonded to three Ti, with no terminal OH or open Ti. In r²SCAN+rVV10 at 250 °C, eight inhibitors reacted 3 to 26 decades more slowly on it than on our amorphous TiO₂, so a real, disordered oxide on TiN may be far more reactive. The SiO₂ slab isn't in its lowest form. The values here count from the slab as it was prepared, unless they say otherwise.", "definitions": "Energies are electronic ones, in eV, with no zero-point term. A binding energy, a top and a reaction energy count from the surface and the molecule apart, and are negative where they lie lower. A reaction's top is its highest saddle, or what stands in for one, and its products may lie higher still. Its barrier is that top above the whole molecule's bound state, as it's given. No barrier was searched between that state and the gas or a path's start, so the desorption barrier is taken as the binding's size. A reaction's values are those of the site where its path was followed, and its product may lie lower at another. A table of the fastest reaction's rates takes each method's own fastest at each temperature. But on a layer each reaction's way in from the gas was followed too, and gives the top where it's the harder step. A layer's loss counts from the intact layer, with any co-reactant apart. It's that of one of the better-held molecules, so a weaker one may go sooner, and the last ones later. A method that has no value for it is given r²SCAN+rVV10's in the fates. Those and the uptakes are a freshly dosed layer's, before any co-reactant. A star marks what is bound to the surface, and ·H a molecule or ligand that has taken up a hydrogen.", "rates": {"about": "Rates are by transition-state theory, from each named method's energies on r²SCAN+rVV10's structures, with a value for each temperature. The spread is the range of the methods' logarithms. rev-vdW-DF2 and optB88-vdW are close kin, so their agreement shows little. Gases are ideal, with their translation, rigid rotation, symmetry number and spin. Calculated vibrations are r²SCAN+rVV10's harmonic ones, of the whole molecule and of the surface's light atoms that it engages. A small imaginary one counts as real, and any under 50 cm⁻¹ is raised to that. Vibrations from the clean face are r²SCAN+rVV10's harmonic ones for the same sort of state without the inhibitor, so they leave out any entropy that crowding takes. Estimated vibrations come from a rule of ours, which turns a gas's rigid motions into soft vibrations and is fitted to calculated ones, so their prefactors are only typical ones. On 919 calculated states, most of them outside that fit, it misses the free energy's thermal part by 12% on average (about 13-fold in a rate at 280 °C), and by far more with bulky ligands, so it's shifted to match a like calculated state where there is one. Every site is taken to cover 0.2 nm², to match the calculated one, to ignore its neighbours and to trap each molecule that strikes it while it's empty. Desorption follows from that by detailed balance. “At once” marks a constant over kT/h, about 10¹³ s⁻¹, where this theory fails and no spread is given. A reaction's rate is how fast an unreacted site is converted for good, if that were its only reaction. A product can fall back until its by-product leaves, or until a further step uses it up, which is assumed to take a second. Only the time that a site spends unreacted is counted, so a rate can exceed that step's. A layer's group that leaves as a molecule counts as lost only once it's in the gas. The rate includes the wait for a molecule, so it can't exceed the collisions, and methods that all reach that limit may still differ on the barrier. Tunnelling, other conformers and a weakly bound molecule's free gliding are left out, so the spread isn't the whole error. These are single steps on an ideal face, and not rates of growth.", "celsius": [250, 400, 550], "pressures_Pa": {"precursor": 10, "inhibitor": 100, "co-reactant": 100}}, "surfaces": {"oxidised TiN": {"is": "TiN(111), with a full layer of O in the places of the next N, and H on one O in three", "note": "The full, ordered layer is an idealised ending.", "work_function_eV": {"r²SCAN+rVV10": 3.53}}, "SiO₂": {"is": "amorphous SiO₂ with 4.1 OH per nm²", "note": "This is one patch of 1.5 nm² of one glass, whose sites differ from each other and from other patches'. It has strained small rings, and hollows about 5 Å deep.", "slab's_band_edges_from_the_vacuum_eV": {"r²SCAN+rVV10": {"highest_filled": -8.15, "lowest_empty": -1.93}, "HSE06-D3(BJ)": {"highest_filled": -9.09, "lowest_empty": -1.75}}}}, "precursor_on_the_clean_surfaces": {"SiO₂": {"cell": "1.45 nm², 101 atoms before the gas, 1×1 k-points and 540 eV", "whole_molecule": {"held_by": "1 bond between its Mo and the face's O and 1 hydrogen bond between its Cl and the face's H", "shortest_distances_Å": {"its Mo to the face's O": 2.28, "its Cl to the face's H": 2.11}, "bader_charge_of_the_bound_molecule_e": -0.04, "binding_energy_eV": {"r²SCAN+rVV10": -1.08, "rev-vdW-DF2": -0.9, "optB88-vdW": -1.18, "HSE06-D3(BJ)": -1.15, "spread": "0.28 eV (26%)"}, "vibrations": "calculated", "desorption": {"log10_prefactor_per_second_at_400_C": 17.6, "log10_rate_constant_per_second": {"r²SCAN+rVV10": [8.3, 10.4, 11.7], "rev-vdW-DF2": [10.0, 11.7, 12.8], "optB88-vdW": [7.4, 9.7, 11.1], "HSE06-D3(BJ)": [7.6, 9.9, 11.3], "spread": [2.6, 2.0, 1.7]}}}, "fastest_reaction_by_r²SCAN+rVV10_at_400_C": {"equation": "O–H* + MoCl₅ → O–MoCl₄* + HCl", "doubts": ["Some of these results are doubtful; see the notes after them."], "sort": "exchange of its Cl with the face's O–H", "lengths_at_its_top_Å": {"O–H, parting": 1.83, "H–Cl, forming": 1.31, "Mo–O, forming": 1.96}, "reaction_energy_with_the_by_product_in_the_gas_eV": {"r²SCAN+rVV10": -0.2, "rev-vdW-DF2": -0.15, "optB88-vdW": -0.4, "HSE06-D3(BJ)": -0.35, "spread": "0.25 eV (125%)"}, "the_same_with_the_product_settled_to_a_lower_form_which_the_rates_do_not_use_eV": {"r²SCAN+rVV10": -0.67, "rev-vdW-DF2": -0.5, "optB88-vdW": -0.65, "HSE06-D3(BJ)": -0.72, "spread": "0.22 eV (33%)"}, "desorption_barrier_of_the_by_product_eV": {"r²SCAN+rVV10": 0.34, "rev-vdW-DF2": 0.31, "optB88-vdW": 0.4, "HSE06-D3(BJ)": 0.37, "spread": "0.09 eV (26%)"}, "vibrations": "calculated", "log10_prefactor_per_second_at_400_C": 13.3, "notes_on_the_results": {"doubts": ["Another proposed path, which might be lower, came to nothing in DFT."]}}, "other_reactions": [{"equation": "MoCl₅ → MoCl₄* + Cl*", "no_result": "DFT followed it, but its top, its product or its rate was unsound, so its values are left out. As calculated it wasn't clearly faster than those that are given, though it might be."}]}}, "inhibitor_on_the_clean_surfaces": {"oxidised TiN": {"cell": "0.93 nm², 112 atoms before the gas, 3×3 k-points and 540 eV", "whole_molecule": {"held_by": "1 hydrogen bond between its O and the face's H and 1 hydrogen bond between its H and the face's O", "shortest_distances_Å": {"its O to the face's H": 1.63, "its H to the face's O": 1.89}, "bader_charge_of_the_bound_molecule_e": 0.03, "binding_energy_eV": {"r²SCAN+rVV10": -0.79, "rev-vdW-DF2": -0.74, "optB88-vdW": -0.83, "spread": "0.09 eV (11%)"}, "vibrations": "calculated", "desorption": {"log10_prefactor_per_second_at_400_C": 16.5, "log10_rate_constant_per_second": {"r²SCAN+rVV10": [10.0, 11.5, 12.4], "rev-vdW-DF2": [10.5, 11.8, 12.7], "optB88-vdW": [9.6, 11.2, 12.1], "spread": [0.9, 0.6, 0.6]}}}, "fastest_reaction_by_r²SCAN+rVV10_at_400_C": {"equation": "OH* + EtOH → OEt* + H₂O", "sort": "condensation of its O–H with the face's O–H group", "lengths_at_its_top_Å": {"O–H, parting": 1.16, "H–O, forming": 1.15, "Ti–O, forming": 2.03}, "reaction_energy_with_the_by_product_in_the_gas_eV": {"r²SCAN+rVV10": -0.29, "rev-vdW-DF2": -0.3, "optB88-vdW": -0.37, "spread": "0.08 eV (28%)"}, "desorption_barrier_of_the_by_product_eV": {"r²SCAN+rVV10": 0.67, "rev-vdW-DF2": 0.6, "optB88-vdW": 0.63, "spread": "0.07 eV (10%)"}, "vibrations": "calculated", "log10_prefactor_per_second_at_400_C": 12.2}}, "SiO₂": {"cell": "1.45 nm², 101 atoms before the gas, 1×1 k-points and 540 eV", "whole_molecule": {"held_by": "1 hydrogen bond between its O and the face's H and 1 hydrogen bond between its H and the face's O", "shortest_distances_Å": {"its O to the face's H": 1.59, "its H to the face's O": 1.91}, "bader_charge_of_the_bound_molecule_e": 0.04, "binding_energy_eV": {"r²SCAN+rVV10": -1.0, "rev-vdW-DF2": -0.98, "optB88-vdW": -1.11, "HSE06-D3(BJ)": -1.01}, "vibrations": "calculated", "desorption": {"log10_prefactor_per_second_at_400_C": 16.8, "log10_rate_constant_per_second": {"r²SCAN+rVV10": [8.3, 10.2, 11.4], "rev-vdW-DF2": [8.5, 10.4, 11.5], "optB88-vdW": [7.3, 9.4, 10.7], "HSE06-D3(BJ)": [8.2, 10.1, 11.3], "ωB97M-V": [8.7, 10.5, 11.6], "spread": [1.4, 1.1, 0.9]}}}, "fastest_reaction_by_r²SCAN+rVV10_at_400_C": {"equation": "OH* + EtOH → OEt* + H₂O", "doubts": ["Some of these results are doubtful; see the notes after them."], "sort": "condensation of its O–H with the face's O–H group", "lengths_at_its_top_Å": {"O–H, parting": 1.16, "Si–O, forming": 1.79, "H–O, forming": 1.18}, "reaction_energy_with_the_by_product_in_the_gas_eV": {"r²SCAN+rVV10": -0.16, "rev-vdW-DF2": -0.16, "optB88-vdW": -0.21, "HSE06-D3(BJ)": -0.16, "ωB97M-V": -0.19, "spread": "0.05 eV (31%)"}, "desorption_barrier_of_the_by_product_eV": "The products lie under 0.1 eV higher apart than where the path ended, which may be a strained state.", "vibrations": "calculated", "log10_prefactor_per_second_at_400_C": 11.5, "notes_on_the_results": {"doubts": ["A stretch of its way has no located saddle, and a higher one may lie there.", "One of its bonds parts where no saddle was located, so its saddle is that of another stage."]}}, "other_reactions": [{"equation": "EtOH → OEt* + H*, by O–H scission, opening one of the face's Si–O bonds", "notes_on_the_results": {"doubts": ["At 400 °C its product mostly falls back.", "A path with a saddle 0.37 eV lower was passed over, for its poorer product or its other stages."]}}]}}, "inhibitor_layers": {"oxidised TiN": {"no_layer": "No layer was built, since by r²SCAN+rVV10 the whole molecule leaves within a second even at 100 °C, and no reaction that was found would leave a lasting product within an hour at 1 kPa and up to 400 °C."}, "SiO₂": {"form": "a layer of C₂H₅O from EtOH, held by O–Si bonds, in place of some of the face's OH (EtOH + OH* → C₂H₅O* + H₂O)", "molecules_in_the_cell": 5, "molecules_per_nm2": 3.4, "height_Å": 2.1, "bonds_to_the_face": {"O–Si": {"for_each_molecule": 1.0, "mean_Å": 1.61}}, "hydrogen_bonds": {"the face's O–H to its O": {"for_each_molecule": 0.2, "mean_Å": 2.04}}, "share_of_the_face_hidden_from_above": 0.62, "widest_opening_with_one_missing_Å": 4.8, "face's_protons_left_in_the_cell": {"O–H": 1}, "energy_of_adding_the_first_eV": {"r²SCAN+rVV10": -0.2, "rev-vdW-DF2": -0.21, "optB88-vdW": -0.29, "HSE06-D3(BJ)": -0.23, "ωB97M-V": -0.24, "spread": "0.09 eV (45%)"}, "loss_by_heat": {"equation": "C₂H₅O* + H* → EtOH", "doubts": ["Some of these results are doubtful; see the notes after them."], "reaction_energy_with_the_by_product_in_the_gas_eV": {"r²SCAN+rVV10": 2.22, "rev-vdW-DF2": 2.04, "optB88-vdW": 2.22, "HSE06-D3(BJ)": 2.13, "ωB97M-V": 2.23, "spread": "0.19 eV (9%)"}, "vibrations": "calculated", "log10_rate_per_molecule_per_second": {"r²SCAN+rVV10": [-3.4, 0.7, 3.0], "rev-vdW-DF2": [-1.8, 1.7], "optB88-vdW": [-3.4, 0.9, 3.3], "HSE06-D3(BJ)": [-2.7, 0.9, 3.1], "ωB97M-V": [-3.6, 0.3, 2.6]}, "notes_on_the_results": {"doubts": ["Another proposed path, which might be lower, came to nothing in DFT.", "The step C₂H₅O* + H* → EtOH uses up a cell's 1 remaining acidic H, so by itself it can take at most 1 of its 5 molecules, and only thins the layer."]}}, "loss_by_H₂": {"equation": "C₂H₅O* + H₂ → EtOH + H*", "doubts": ["Some of these results are doubtful; see the notes after them."], "reaction_energy_with_the_by_product_in_the_gas_eV": {"r²SCAN+rVV10": 1.33, "rev-vdW-DF2": 1.22, "optB88-vdW": 1.37, "HSE06-D3(BJ)": 1.21, "ωB97M-V": 1.31, "spread": "0.16 eV (12%)"}, "vibrations": "calculated", "log10_rate_per_molecule_per_second": {"r²SCAN+rVV10": [-17.4, -12.7, -9.7], "rev-vdW-DF2": [-16.9, -12.3, -9.4], "optB88-vdW": [-17.4, -12.7, -9.7], "HSE06-D3(BJ)": [-17.2, -12.5, -9.5], "ωB97M-V": [-18.4, -13.4, -10.3], "spread": [1.5, 1.1, 0.9]}, "notes_on_the_results": {"doubts": ["One of its bonds parts where no saddle was located, so its saddle is that of another stage."]}}, "notes_on_the_results": {"doubts": ["By r²SCAN+rVV10 this form wouldn't be taken up in 100 s at 100 Pa and then stay for a second, between 100 and 300 °C, so the layer may not form."]}}}, "precursor_on_a_full_layer": {"SiO₂": {"note": "These take the layer as given, though r²SCAN+rVV10 doesn't show it to stay at 250 or 400 or 550 °C.", "cell": "1.45 nm², with 131 atoms in the slab and its layer, 1×1 k-points and a cutoff of 540 eV", "not_searched": ["The clean face's reaction MoCl₅ → MoCl₄* + Cl* wasn't searched here."], "whole_molecule": {"held_by": "no bond or hydrogen bond, going by distances", "shortest_distances_Å": {"its Cl to an inhibitor's H": 2.81}, "height_of_its_Mo_above_the_undisturbed_layer's_highest_heavy_atom_Å": 0.0, "bader_charge_of_the_bound_molecule_e": 0.0, "binding_energy_eV": {"r²SCAN+rVV10": -0.63, "rev-vdW-DF2": -0.55, "optB88-vdW": -0.85, "HSE06-D3(BJ)": -0.81, "spread": "0.30 eV (48%)"}, "vibrations": "estimated", "desorption": {"log10_prefactor_per_second_at_400_C": 16.5, "log10_rate_constant_per_second": {"r²SCAN+rVV10": [11.9, 13.0, "at once"], "rev-vdW-DF2": [12.6, "at once", "at once"], "optB88-vdW": [9.7, 11.2, 12.2], "HSE06-D3(BJ)": [10.1, 11.6, 12.4], "spread": [2.9, null, null]}}}, "fastest_reaction_by_r²SCAN+rVV10_at_400_C": {"equation": "[C₂H₅O]* + MoCl₅ → Cl* + [C₂H₅O]MoCl₄, where the inhibitor's group is in square brackets", "sort": "an attack at the O that anchors the inhibitor, with a ligand going to the face's Si", "lengths_at_its_top_Å": {"Mo–Cl, parting": 2.57, "O–Si, parting": 2.4, "Mo–O, forming": 1.91, "Cl–Si, forming": 2.2}, "reaction_energy_with_the_by_product_in_the_gas_eV": {"r²SCAN+rVV10": -0.01, "rev-vdW-DF2": 0.01, "optB88-vdW": 0.09, "HSE06-D3(BJ)": -0.03, "spread": "0.12 eV"}, "desorption_barrier_of_the_by_product_eV": {"r²SCAN+rVV10": 0.77, "rev-vdW-DF2": 0.71, "optB88-vdW": 1.03, "HSE06-D3(BJ)": 0.89, "spread": "0.32 eV (42%)"}, "vibrations": "calculated and estimated", "log10_prefactor_per_second_at_400_C": 11.1}, "other_reactions": [{"equation": "O–H* + MoCl₅ → O–MoCl₄* + HCl", "doubts": ["Some of these results are doubtful; see the notes after them."], "r²SCAN+rVV10": {"reaction_energy_with_the_by_product_in_the_gas_eV": 0.05}, "notes_on_the_results": {"doubts": ["Other bonds changed too, or an inhibitor was pushed up, and the energies include that."]}}]}}, "precursor_on_a_layer_with_one_molecule_missing": {"SiO₂": {"note": "These take the layer as given, though r²SCAN+rVV10 doesn't show it to stay at 250 or 400 or 550 °C.", "cell": "1.45 nm², with 125 atoms in the slab and its layer, 1×1 k-points and a cutoff of 540 eV", "not_searched": ["The clean face's reaction MoCl₅ → MoCl₄* + Cl* wasn't searched here."], "whole_molecule": {"held_by": "bonding of its Mo to the face's O", "shortest_distances_Å": {"its Mo to the face's O": 2.25}, "height_of_its_Mo_above_the_undisturbed_layer's_highest_heavy_atom_Å": 1.5, "bader_charge_of_the_bound_molecule_e": -0.09, "binding_energy_eV": {"r²SCAN+rVV10": -1.08, "rev-vdW-DF2": -0.94, "optB88-vdW": -1.16, "HSE06-D3(BJ)": -1.12, "spread": "0.22 eV (20%)"}, "vibrations": "estimated", "desorption": {"log10_prefactor_per_second_at_400_C": 17.6, "log10_rate_constant_per_second": {"r²SCAN+rVV10": [7.7, 9.9, 11.3], "rev-vdW-DF2": [9.0, 11.0, 12.2], "optB88-vdW": [6.9, 9.3, 10.8], "HSE06-D3(BJ)": [7.4, 9.7, 11.1], "spread": [2.1, 1.7, 1.4]}}}, "other_reactions": [{"equation": "[C₂H₅O]* + MoCl₅ → Cl* + [C₂H₅O]MoCl₄, where the inhibitor's group is in square brackets", "r²SCAN+rVV10": {"reaction_energy_with_the_by_product_in_the_gas_eV": -0.03}}]}}, "comparison": {"about": "These are calculated steps on ideal slabs, and no forecast of whether or where a film grows, even where the methods agree. A rule that we built on such steps called 22 of 50 published cases of selective deposition rightly (44%), where always saying “no selectivity” gets 25. What follows comes from the same states as the rates above. The precursor's uptake is how often an empty site gains it for at least a second. Where the bound molecule stays that long, every collision is assumed to count, less any that a calculated saddle before that state turns back. Otherwise it's the collisions times the chance of its likeliest reaction that leaves its central atom there. It has a range where a product can fall back or carry that atom off, or where the whole molecule, if it ignored its neighbours, would fill most sites but leaves within a second, as the further step that uses that state up takes a second or no time. Where r²SCAN+rVV10 has a by-product leave within that second, its calculated exit is the further step, and gives no range. By our own criterion the inhibitor stays where a lone molecule takes the layer's form within 100 s at 100 Pa, and then can't return to the gas within a second. A form that loses an H to a metal, or an acidic one to a bare metallic nitride's N or a metal's adsorbed O (whose hop to the metal is assumed), stays instead unless it's over 0.2 eV uphill in free energy, with that H adsorbed or gone as H₂ at 0.1 Pa, and always where we lack the H's energy. The layer is then taken to be complete, unless heat removes one of its molecules, or takes one over the top of a scission on a metal (other than a β hydrogen's), within a second, which may only thin it, and the precursor then has no rate. Nor has it where a form that wouldn't last crosses such a top, or loses one of two fragments other than H, sooner than it returns to the gas. Otherwise, where no form stays the surface is taken to be clean, though a few molecules may still break there, and where only another form does, whose layer wasn't calculated, the precursor has no rate. A layer is full by our own cut-off on what a further molecule gains, and a missing molecule's site is as it was before the inhibitor came. Further bonds, cross-links and reactions of a molecule's leftover ligands are left out, and only a few sorts of loss were searched. A form that has given off a by-product is assumed not to return, though on a hydroxylated oxide it might, by taking a neighbouring OH's proton.", "the_inhibitor's_fate": {"oxidised TiN": {"r²SCAN+rVV10": ["reacts too slowly to stay", "reacts too slowly to stay", "reacts too slowly to stay"], "rev-vdW-DF2": ["reacts too slowly to stay", "reacts too slowly to stay", "reacts too slowly to stay"], "optB88-vdW": ["reacts too slowly to stay", "reacts too slowly to stay", "reacts too slowly to stay"]}, "SiO₂": {"r²SCAN+rVV10": ["reacts too slowly to stay", "is thinned by heat", "is thinned by heat"], "rev-vdW-DF2": ["reacts too slowly to stay", "reacts too slowly to stay", "is thinned by heat"], "optB88-vdW": ["reacts too slowly to stay", "is thinned by heat", "is thinned by heat"], "HSE06-D3(BJ)": ["reacts too slowly to stay", "reacts too slowly to stay", "reacts too slowly to stay"], "ωB97M-V": ["reacts too slowly to stay", "reacts too slowly to stay", "reacts too slowly to stay"]}}, "log10_of_the_precursor's_uptake_on_oxidised TiN_over_that_on_SiO₂": {"without the inhibitor": {"r²SCAN+rVV10": [1.0, 1.8, 2.2], "rev-vdW-DF2": [2.0, 2.5, 2.8], "optB88-vdW": [0.0, 0.4, 1.0], "spread": [2.0, 2.1, 1.8]}}, "at_400_C": {"the inhibitor": "By r²SCAN+rVV10, on oxidised TiN the inhibitor reacts too slowly to stay, and on SiO₂ it is thinned by heat. On oxidised TiN that is the result of our closed, ordered layer of O, and a disordered oxide may well take the inhibitor up. On SiO₂ heat removes a better-held molecule of the layer in very roughly 10^-1 s (C₂H₅O* + H* → EtOH, +2.2 eV), but that uses up the acidic H, and so only thins it. What that leaves can differ from the calculated gap. By rev-vdW-DF2, HSE06-D3(BJ) and ωB97M-V, on SiO₂ it reacts too slowly to stay.", "without the inhibitor": "By r²SCAN+rVV10, on oxidised TiN the precursor is taken up by reacting (O–H* + MoCl₅ → O–MoCl₄* + HCl), at about 10^4 s⁻¹. On SiO₂ the precursor is taken up by reacting (O–H* + MoCl₅ → O–MoCl₄* + HCl), at about 10^2 s⁻¹. On SiO₂ that reaction may have an easier way than the one that is given, so the rate may be too low. Its calculated uptake is at least tenfold faster on oxidised TiN by r²SCAN+rVV10 and rev-vdW-DF2, but within tenfold on the two by optB88-vdW. It's over 1 s⁻¹ on both by all 3 methods."}}, "run_times": {"about": "Measured hours of all the calculations that this pair draws on, most of which other records share. A card is a GPU.", "programs": ["dft", "dft", "PET-MAD-S 1.6.0", "simple-dftd3 1.7"], "r²SCAN+rVV10": {"core_hours": 1081.39}, "rev-vdW-DF2": {"core_hours": 42.18}, "optB88-vdW": {"core_hours": 40.63}, "HSE06-D3(BJ)": {"core_hours": 1.73, "card_hours": 0.27}, "ωB97M-V": {"core_hours": 0.88, "card_hours": 0.2}, "searches, and other runs": {"core_hours": 303.28, "card_hours": 0.16}}}